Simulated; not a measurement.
{"series": "A molecule breaks one of a surface atom's bonds (the etchant: F₂; the proton's relay: none; the surface: Si(100)-(2×1), with one H on each dimer atom; the site: 1; the bond: to *Si (a back bond); the atom's end groups: H; the atom's bonds to the solid: 3)", "what_changes": "the dopant", "about": "These values are gathered from the members' own records, and the series may have further members that aren't given here. A pair of members is compared in the methods that have both. The methods disagree on it if two put it in opposite orders, each by more than any stated margin, and it's otherwise too close to tell if one is within that margin. Signs are counted likewise. A percentage is null where the mean size is within the margin. Agreement between methods doesn't show that they're right.", "quantities": [{"quantity": "the reaction energy, in eV", "methods_and_checks": ["Plane-wave PAW DFT on slabs in VASP 6.6.1, with no zero-point terms. A learned potential proposed the structures, r²SCAN+rVV10 converged them, and any other method is a single point on those. Where 17 saddles from the same search were set against experiments, mostly for small molecules on silicon and metals, r²SCAN+rVV10's energy from the gas was off by 0.38 eV on average (70% of their mean size), and too low in 16. Against seven measured activation energies of eliminations from silanes, halodisilanes and germanes in the gas, r²SCAN+rVV10 with zero-point terms was off by 0.18 eV on average (8%), and missed our mark on the changes between like reactions (0.28 eV off, or about 100% of their mean size). On those molecules ωB97M-V (7%) and CCSD(T) (5%) met our marks. The highest step of one atom's removal didn't predict the measured activation energies of eight whole etches of Si and SiO₂, and missed our mark. Three of those, all by halogens or their atoms, had a stage for which no path to a stable product was found, and the other five were off by 0.8 eV on average (about 80%). These checks, and any counts of repeated searches, are from calculations in our DFT code, another code. The quickest 26 of 28 steps that were searched afresh in both codes had the same sort of outcome, though in one a search found only a part of the path. Their r²SCAN+rVV10 barriers and other energies differed by a mean 0.018 eV (under 2%), and by at most 0.05 eV but for two reaction energies (0.13 and 0.28 eV), whose searches probably found different products. The other 2 weren't compared. RPBE has no dispersion term, so can put a state that dispersion binds, as it does a large adsorbed molecule, far too high. The methods' agreement is therefore also counted without it. One dopant atom in so small a slab is very heavy doping (about 2% of its Si atoms), with no depletion layer. Where its carrier leaves the band for the reacting site, the k-mesh is coarse: in our DFT code a finer one lowered two such barriers on B-doped Si by 0.09 eV (6%). "], "members": [{"member": "As", "note": "Its own record lists a doubt. A search for the etchant's first reaction there has a record of its own. It's to the lowest product found. The first search's product gives -6.84 eV in r²SCAN+rVV10.", "r²SCAN+rVV10": -6.92, "HSE06-D3(BJ)": -6.66, "rev-vdW-DF2": -6.56, "RPBE": -5.95}, {"member": "P", "note": "Its own record lists a doubt. A search for the etchant's first reaction there has a record of its own. It's to the lowest product found. The first search's product gives -6.86 eV in r²SCAN+rVV10.", "r²SCAN+rVV10": -6.95, "HSE06-D3(BJ)": -6.67, "rev-vdW-DF2": -6.59, "RPBE": -5.99}], "agreement": {"margin": 0.03, "all methods but RPBE": {"on_each_member's_sign": {"agree": 2, "disagree": 0}, "on_each_pair's_order": {"agree": 0, "disagree": 0, "too_close_to_tell": 1}}, "all methods": {"on_each_member's_sign": {"agree": 2, "disagree": 0}, "on_each_pair's_order": {"agree": 0, "disagree": 0, "too_close_to_tell": 1}}, "HSE06-D3(BJ) against r²SCAN+rVV10": {"on_each_member's_sign": {"agree": 2, "disagree": 0}, "on_each_pair's_order": {"agree": 0, "disagree": 0, "too_close_to_tell": 1}, "mean_difference": 0.27, "mean_absolute_difference_as_percent_of_the_mean_size": 3.9, "mean_absolute_difference_in_changes_between_members_as_percent_of_their_mean_size": 66.7}, "rev-vdW-DF2 against r²SCAN+rVV10": {"on_each_member's_sign": {"agree": 2, "disagree": 0}, "on_each_pair's_order": {"agree": 0, "disagree": 0, "too_close_to_tell": 1}, "mean_difference": 0.36, "mean_absolute_difference_as_percent_of_the_mean_size": 5.2, "mean_absolute_difference_in_changes_between_members_as_percent_of_their_mean_size": 0.0}, "RPBE against r²SCAN+rVV10": {"on_each_member's_sign": {"agree": 2, "disagree": 0}, "on_each_pair's_order": {"agree": 0, "disagree": 0, "too_close_to_tell": 1}, "mean_difference": 0.965, "mean_absolute_difference_as_percent_of_the_mean_size": 13.9, "mean_absolute_difference_in_changes_between_members_as_percent_of_their_mean_size": 33.3}}}]}